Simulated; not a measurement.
{"formula": "ZrCr2", "space_group": "Fd-3m", "property": "relaxed structure and ground state", "method": {"name": "PBE+D3", "program": "dft", "in_general": "The crystal is relaxed with density functional theory in a plane-wave PAW code, using PBE+D3, with spin. That is PBE, a GGA functional, with the D3(BJ) correction for dispersion forces. DFT starts from a learned potential's guess (PET-MAD or PET-OMat) where that lies near the starting structure, and from the starting structure too where the guess goes far. A few collinear magnetic orders are tried wherever a moment survives, and the relaxation keeps the starting symmetry unless such an order lowers it. All this is at 0 K, for perfectly ordered crystals, without zero-point energy, spin–orbit coupling or a Hubbard U."}, "values": {"volume_Å3_per_atom": 14.68, "density_g_per_cm3": 7.36, "formation_energy_eV_per_atom": -0.045, "band_gap_eV": 0.0, "magnetic_order": "none"}, "structure": {"origin_choice": 2, "cell": {"a": 7.062}, "sites": [["Zr", "8a", 0.125, 0.125, 0.125], ["Cr", "16d", 0.5, 0.5, 0.5]], "relaxed_in": "PBE+D3", "starting_structure": "a measured one from the Crystallography Open Database", "before_relaxation": {"space_group": "Fd-3m", "origin_choice": 2, "cell": {"a": 7.215}, "sites": [["Zr", "8a", 0.125, 0.125, 0.125], ["Cr", "16d", 0.5, 0.5, 0.5]]}}, "measured": ["Measured at an unlisted temperature: a = 7.215 Å (Doklady Akademii Nauk SSSR 161, 1378, 1965; COD 1524738). The relaxed volume is 6.2% smaller."], "notes_on_the_results": {"notes": ["Relaxed ZrCr₂: space group Fd-3m, 6 atoms in the primitive cell, 14.68 Å³ per atom, 7.36 g/cm³", "Neighbours: Zr has 12 Cr at 2.93 Å and 4 Zr at 3.06 Å. Cr has 6 Cr at 2.50 Å and 6 Zr at 2.93 Å [icosahedron].", "Formation energy: −0.045 eV per atom, from hcp Zr (space group P6_3/mmc) and antiferromagnetic bcc Cr (space group Im-3m).", "Magnetism: no moments. No lower state came from starting with parallel or opposed spins.", "Band gap (PBE+D3): none, so it is a metal. The density of states at the Fermi level, averaged over about 0.1 eV, is 0.61 per eV per atom."]}, "run_times": {"this_calculation": ["PBE+D3 single point, 18 runs: from 4 s (6 atoms, 7×7×7 k-mesh, light settings) to 68 s (12 atoms, 256 k-points, spin-polarised, light settings) on 4 vCPUs (Intel Xeon), summing to 5.5 min.", "PBE+D3 relaxation (6 atoms, 432 k-points, 5 steps): 6 s on 4 vCPUs (Intel Xeon).", "PBE+D3 single point with band energies (6 atoms, 8×8×8 k-mesh, bands at 96 k-points): 7 s on 4 vCPUs (Intel Xeon).", "s-dftd3, D3 dispersion energies at several volumes (6 atoms): 1 s on 4 vCPUs (Intel Xeon).", "Together these used 23 vCPU-minutes."]}}